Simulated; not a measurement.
{"formula": "MoFeCo6", "space_group": "P4/mmm", "property": "plasma frequency and Fermi velocity", "method": {"name": "r²SCAN", "program": "The DFT code and BoltzTraP2 26.3.1", "known_error": "In our tests on 28 metals, its plasma frequencies missed the measured ones by 13% in the median and were mostly too high, most of all in the magnets Fe and FeSn, at 1.7 and 2.6 times the measured."}, "notes": ["BoltzTraP2 interpolated the bands from 525 irreducible k-points. The sums over the Fermi surface are at 300 K, without spin–orbit coupling. The plasma frequency is Drude's, unscreened. All electrons are taken to have one mean free path λ, which isn't calculated. Correlations that make electrons heavier are left out.", "These are the figures of the magnetic order that is given, and can change much with that order.", "The remaining notes are on the crystal's structure and ground state.", "r²SCAN puts the magnetic metals Cr, Fe and Co too low in energy beside many of their compounds, so one that has been made can seem unstable, most of all where that element is among its competing phases.", "r²SCAN can give a metal moments that are too large, or that the real one lacks, and can choose the wrong order."], "values": {"plasma_frequency_eV": 3.88, "rms_fermi_velocity_1e5_m_per_s": 2.62, "resistivity_times_mean_free_path_1e-16_ohm_m2": 10.2, "lowest_plasma_frequency_eV": 3.8, "highest_plasma_frequency_eV": 4.03, "resistivity_times_mean_free_path_along_best_axis_1e-16_ohm_m2": 9.33, "resistivity_times_mean_free_path_along_worst_axis_1e-16_ohm_m2": 10.6, "spin_polarisation_of_current_percent": -48}, "structure": {"cell": {"a": 5.052, "c": 3.512}, "sites": [["Mo", "1a", 0, 0, 0], ["Fe", "1c", 0.5, 0.5, 0], ["Co", "2f", 0, 0.5, 0], ["Co", "4k", 0.2537, 0.2537, 0.5]], "relaxed_in": "r²SCAN", "starting_structure": "a calculated one from the Alexandria database"}, "ground_state": {"method": "r²SCAN", "program": "dft", "energy_above_hull_meV_per_atom": 189, "magnetic_order": "ferromagnetic"}, "notes_on_the_results": {"notes": ["The plasma frequency is 3.80 eV in the ab plane and 4.03 along c, with a root mean square of 3.88.", "The resistivity times λ is 10.6 × 10⁻¹⁶ Ω m² in the ab plane and 9.33 along c, with a harmonic mean of 10.2.", "The mean plasma frequency is 1.98 eV for the majority spin and 3.33 eV for the minority spin, which add in squares. In these sums the two spins have 0.19 and 0.74 states per eV and atom, with root-mean-square velocities of 2.95 and 2.53 × 10⁵ m/s. With one relaxation time, the current's spin polarisation is 48%, in favour of the minority spin."]}, "run_times": {"this_property": ["r²SCAN single point with band energies, 6 runs (8 atoms, 980 k-points, spin-polarised): from 9 s (bands at 90 k-points) to 25 s (bands at 320 k-points) on 16 vCPUs, summing to 96 s.", "BoltzTraP2, band interpolation and Boltzmann transport, 3 runs (8 atoms, 17 bands): from 6 s (90 irreducible k-points) to 9 s (525 irreducible k-points) on 4 vCPUs (Intel Xeon), summing to 21 s.", "Together these used 27 vCPU-minutes."]}}